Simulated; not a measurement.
{"material": "amorphous SiO₂/largely crystalline HfO₂ with an oxide layer of 50% Sr and 50% Zr", "family": "dipole layers between amorphous silica and largely crystalline hafnia", "design": {"dopant": "Zr", "codopant": "Sr", "share": 50}, "added_cations_1e14_per_cm2": {"Sr": 3.63, "Zr": 3.63}, "method": "Learned potentials made this structure. NEP89 quenched the two films, and PET-MAD relaxed them, and then, with every mass set to 25 u, melted the middle of the stack at 5000 K, held it at 3200 K for 4.5 ps, cooled it to 1400 K in 9 ps and then to 100 K, and relaxed it. r²SCAN at 500 eV (PAW, Γ point, dipole correction) then relaxed it for up to 12 steps, towards 0.12 eV/Å. Atoms tagged 0 stayed where the potentials put them, and those tagged 2 moved as one body. The undoped stacks' and crystalline oxides' values were calculated beforehand in the DFT code, with the same PAW files. A threshold shift is the vacuum step of a blank, which is the same stack with a layer of HfO₂, less this stack's.", "check_against_measurements": "This method missed its check: for six elements, differences between mean shifts were 0.32 V off, where 0.25 was allowed and predicting no change gives 0.44. That supports a large change's direction, and not its size. The other quantities are unchecked. Measured with Sr alone, in other stacks: the most negative of five caps of unknown dose (Kirsch et al., Applied Physics Letters, 2008), whose shifts were 0.25 to 0.6 V in size (Sivasubramani et al., VLSI Symposium 2007). No measured shift was compared for Zr.", "limits": "There is no silicon channel, gate metal or fixed charge, and the layer was put at the interface by hand. The potentials have no explicit long-range electrostatics. PET-MAD's energies favour large dipoles more than r²SCAN's do, so it probably exaggerates differences between layers. The slab's free faces can set its gap. The melt's height is fixed by an assumed volume for each oxide, which the added thickness mostly repeats.", "note": "This is one small glass. Its step scatters from glass to glass by 0.6 to 1.2 V, depending on the layer, so only the mean of many is a prediction. A state's shares are as the DFT code divides it among the atoms, and another division would give other shares.", "zero_of_the_shifts": "The blank only adds HfO₂ to HfO₂, which should shift nothing, yet its vacuum step lies 0.26 ± 0.05 V from that of the stack with no layer, for an unknown cause. So the zero of these shifts is unsure by about that much, and those from the blank were mostly more negative than the measured ones.", "threshold_shift_of_all_cells_V": {"mean": -0.602, "standard_error": 0.078, "cells": 128, "mean_from_the_stack_with_no_layer": -0.338}, "r2SCAN": {"vacuum_step_hafnia_less_silica_eV": -1.817, "slab_gap_eV": 3.777, "highest_filled_state_shares": {"O": 0.95, "Si": 0.0, "Hf": 0.02, "Zr": 0.01, "Sr": 0.01}, "lowest_empty_state_shares": {"O": 0.42, "Si": 0.0, "Hf": 0.58, "Zr": 0.0, "Sr": 0.0}, "threshold_shift_V": -0.107, "largest_force_left_eV_per_angstrom": 0.083, "dopants": {"Sr": {"effective_coordination_number": 6.23, "oxygen_bond_angstrom": 2.577, "share_of_its_oxygens_on_Si": 0.62, "share_of_its_oxygens_on_Hf": 0.48}, "Zr": {"effective_coordination_number": 4.49, "oxygen_bond_angstrom": 2.024, "share_of_its_oxygens_on_Si": 0.12, "share_of_its_oxygens_on_Hf": 0.82}}, "Si_O_Si_bridges": 43, "oxygens_on_one_Si": 11, "O_O_bonds": 0}, "structure_from_the_learned_potentials": {"cell_angstrom": [10.5, 10.5, 29.0], "elements": "O O O O O Si O Si O O O O Si O Si O Si O Si O O O O Si O Si Si Si O Si O O O Si O Si Si O Si Si O O Si O O Si O Si O O O O O O O Si Si O O O O Si O O O O O O Si O O Si O O O O Hf O Hf Hf Hf Hf O O O O O O O Hf O O O O O O Hf O Hf Hf O O O O O O Hf O O O O Hf O Hf O O O Hf O Hf O O O O Hf O O O O O Hf Hf Hf O O Hf Hf O O Hf O Hf Hf Hf Zr O O O O Zr Sr Sr O O Sr Sr O O O O Zr O Zr O", "tags": "11101000101010011001111111101001000111111101001000110011101000000100001011211122222121222121112122121111212211212121222222112212221211111211211211111111111111111111", "positions_angstrom": [[3.816, 2.358, 9.69], [2.617, 7.897, 10.095], [2.321, 3.8, 11.44], [7.817, 4.798, 8.001], [0.082, 3.689, 12.21], [1.522, 1.25, 6.25], [5.402, 3.393, 7.744], [4.64, 0.647, 6.381], [10.369, 8.598, 14.444], [2.52, 8.545, 5.43], [4.133, 4.804, 9.759], [1.077, 5.396, 6.731], [4.154, 0.808, 9.367], [9.558, 6.74, 7.962], [8.636, 4.002, 6.845], [9.365, 1.062, 9.315], [2.628, 7.931, 11.741], [3.071, 0.876, 6.136], [10.462, 2.067, 8.604], [2.907, 9.424, 12.267], [3.808, 6.988, 12.476], [7.806, 6.706, 10.052], [4.371, 0.798, 13.435], [9.342, 4.128, 11.274], [10.478, 1.264, 11.719], [3.885, 9.298, 17.044], [5.221, 7.13, 13.31], [1.106, 8.886, 6.148], [8.434, 2.807, 10.989], [4.436, 5.568, 5.749], [0.708, 10.421, 5.687], [0.748, 2.773, 9.822], [4.964, 9.688, 5.748], [10.241, 6.297, 6.543], [1.336, 2.779, 5.645], [10.432, 7.387, 13.38], [3.797, 3.592, 10.798], [5.558, 8.519, 14.068], [3.565, 0.397, 12.104], [9.051, 1.242, 10.933], [4.799, 3.596, 12.023], [9.629, 4.973, 9.919], [2.011, 4.146, 6.277], [5.218, 6.142, 14.657], [1.316, 8.785, 7.774], [4.153, 4.334, 8.229], [2.361, 1.457, 11.918], [5.995, 3.208, 6.22], [0.04, 7.7, 5.765], [4.352, 5.691, 7.37], [1.219, 7.412, 12.352], [7.958, 0.416, 11.73], [7.597, 3.036, 6.114], [9.241, 5.176, 5.875], [2.895, 10.31, 9.157], [1.126, 2.524, 11.414], [7.908, 6.566, 11.684], [9.753, 3.099, 7.586], [9.044, 7.53, 12.388], [5.626, 4.54, 5.355], [3.855, 8.33, 7.669], [4.02, 8.399, 6.039], [4.667, 7.1, 5.303], [5.421, 1.825, 5.616], [1.115, 1.322, 7.795], [4.674, 0.351, 10.867], [2.792, 3.655, 7.63], [5.012, 0.698, 7.966], [2.661, 8.774, 8.691], [3.067, 4.83, 5.235], [6.453, 6.908, 12.278], [8.626, 5.834, 8.931], [3.686, 9.587, 18.664], [6.416, 6.296, 17.352], [2.24, 2.009, 23.764], [0.917, 2.1, 17.587], [2.206, 6.327, 17.341], [4.093, 1.714, 17.446], [7.49, 8.407, 23.337], [2.238, 5.82, 22.241], [0.49, 8.408, 23.339], [0.49, 3.156, 23.339], [7.49, 6.934, 21.949], [9.187, 0.217, 20.185], [0.489, 9.658, 21.754], [0.678, 7.431, 17.034], [0.49, 1.685, 21.949], [5.741, 7.262, 23.763], [0.49, 4.408, 21.756], [4.445, 1.274, 15.367], [9.238, 9.701, 23.71], [6.103, 8.249, 19.686], [7.649, 0.853, 18.198], [9.604, 5.008, 17.141], [9.239, 2.009, 23.762], [2.899, 3.019, 19.349], [3.99, 8.406, 23.34], [7.489, 1.684, 21.948], [6.027, 7.762, 15.968], [5.739, 5.82, 22.241], [7.768, 4.564, 18.952], [3.158, 6.64, 19.444], [4.986, 3.261, 15.045], [7.921, 7.898, 15.663], [2.239, 7.26, 23.765], [8.317, 8.304, 18.41], [5.738, 0.571, 22.238], [9.239, 7.26, 23.764], [5.654, 5.834, 20.16], [6.877, 2.99, 17.231], [3.987, 4.406, 21.758], [7.361, 6.514, 19.191], [7.489, 9.657, 21.753], [9.585, 8.592, 16.712], [3.988, 9.656, 21.756], [2.205, 0.64, 20.103], [2.237, 9.702, 23.713], [2.239, 0.571, 22.239], [0.49, 6.934, 21.95], [9.24, 0.572, 22.238], [5.739, 2.011, 23.764], [5.739, 4.452, 23.715], [9.491, 2.692, 19.442], [5.412, 3.021, 19.715], [7.489, 3.156, 23.339], [3.99, 1.684, 21.95], [7.587, 4.556, 14.976], [3.989, 6.933, 21.953], [7.487, 4.407, 21.756], [2.236, 4.451, 23.716], [4.096, 4.611, 19.527], [9.24, 5.821, 22.24], [4.024, 1.352, 19.386], [6.584, 1.097, 14.942], [5.798, 0.463, 20.111], [10.01, 4.592, 19.025], [2.485, 3.207, 17.146], [9.239, 4.45, 23.712], [3.082, 10.193, 15.997], [7.517, 9.844, 19.534], [5.74, 9.702, 23.712], [7.339, 2.692, 19.232], [4.207, 8.21, 20.053], [3.99, 3.156, 23.34], [0.371, 0.926, 19.15], [1.978, 4.88, 15.988], [2.628, 2.297, 15.308], [3.76, 7.68, 16.828], [1.466, 4.893, 18.592], [9.523, 4.553, 15.267], [3.093, 4.37, 13.775], [7.898, 9.504, 13.628], [9.252, 6.131, 20.078], [9.011, 10.34, 15.798], [6.65, 2.536, 12.838], [0.854, 0.614, 15.336], [4.139, 4.68, 17.532], [5.482, 9.558, 16.747], [9.518, 2.532, 15.305], [0.121, 10.013, 17.832], [5.998, 4.492, 16.19], [10.379, 5.944, 14.094], [8.011, 1.484, 16.204], [8.278, 5.044, 12.128]]}, "structure_after_r2SCAN": {"cell_angstrom": [10.5, 10.5, 29.0], "elements": "O O O O O Si O Si O O O O Si O Si O Si O Si O O O O Si O Si Si Si O Si O O O Si O Si Si O Si Si O O Si O O Si O Si O O O O O O O Si Si O O O O Si O O O O O O Si O O Si O O O O Hf O Hf Hf Hf Hf O O O O O O O Hf O O O O O O Hf O Hf Hf O O O O O O Hf O O O O Hf O Hf O O O Hf O Hf O O O O Hf O O O O O Hf Hf Hf O O Hf Hf O O Hf O Hf Hf Hf Zr O O O O Zr Sr Sr O O Sr Sr O O O O Zr O Zr O", "tags": "11101000101010011001111111101001000111111101001000110011101000000100001011211122222121222121112122121111212211212121222222112212221211111211211211111111111111111111", "positions_angstrom": [[3.791, 2.337, 9.681], [2.595, 7.858, 10.034], [2.313, 3.774, 11.414], [7.817, 4.798, 8.001], [0.079, 3.728, 12.199], [1.522, 1.25, 6.25], [5.402, 3.393, 7.744], [4.64, 0.647, 6.381], [10.221, 8.714, 14.191], [2.52, 8.545, 5.43], [4.119, 4.798, 9.755], [1.077, 5.396, 6.731], [4.138, 0.795, 9.343], [9.558, 6.74, 7.962], [8.636, 4.002, 6.845], [9.391, 1.045, 9.316], [2.497, 7.92, 11.655], [3.071, 0.876, 6.136], [10.462, 2.067, 8.604], [2.8, 9.406, 12.194], [3.614, 6.929, 12.396], [7.709, 6.684, 9.965], [4.334, 0.706, 13.362], [9.351, 4.177, 11.248], [10.426, 1.3, 11.771], [3.565, 9.334, 16.742], [5.069, 7.067, 13.146], [1.106, 8.886, 6.148], [8.465, 2.86, 10.911], [4.436, 5.568, 5.749], [0.708, 10.421, 5.687], [0.727, 2.774, 9.826], [4.964, 9.688, 5.748], [10.241, 6.297, 6.543], [1.336, 2.779, 5.645], [10.253, 7.48, 13.171], [3.791, 3.575, 10.773], [5.409, 8.484, 13.83], [3.524, 0.353, 12.041], [9.024, 1.282, 10.904], [4.787, 3.581, 11.991], [9.667, 5.041, 9.923], [2.011, 4.146, 6.277], [5.085, 6.116, 14.501], [1.316, 8.785, 7.774], [4.153, 4.334, 8.229], [2.303, 1.425, 11.924], [5.995, 3.208, 6.22], [0.04, 7.7, 5.765], [4.352, 5.691, 7.37], [1.022, 7.488, 12.134], [7.881, 0.502, 11.655], [7.597, 3.036, 6.114], [9.241, 5.176, 5.875], [2.867, 10.313, 9.144], [1.11, 2.541, 11.406], [7.764, 6.552, 11.587], [9.753, 3.099, 7.586], [8.829, 7.604, 12.252], [5.626, 4.54, 5.355], [3.855, 8.33, 7.669], [4.02, 8.399, 6.039], [4.667, 7.1, 5.303], [5.421, 1.825, 5.616], [1.115, 1.322, 7.795], [4.644, 0.301, 10.827], [2.792, 3.655, 7.63], [5.012, 0.698, 7.966], [2.661, 8.774, 8.691], [3.067, 4.83, 5.235], [6.262, 6.771, 12.101], [8.626, 5.834, 8.931], [3.459, 9.586, 18.38], [6.222, 6.347, 17.106], [2.029, 2.028, 23.472], [0.631, 2.136, 17.373], [1.997, 6.3, 17.072], [3.877, 1.71, 17.232], [7.279, 8.426, 23.045], [2.027, 5.84, 21.95], [0.278, 8.427, 23.048], [0.279, 3.175, 23.047], [7.279, 6.953, 21.657], [8.969, 0.258, 19.937], [0.278, 9.677, 21.463], [0.508, 7.434, 16.716], [0.279, 1.704, 21.658], [5.529, 7.281, 23.471], [0.279, 4.427, 21.465], [4.393, 1.264, 15.248], [9.026, 9.72, 23.419], [5.886, 8.3, 19.358], [7.534, 0.845, 17.918], [9.41, 4.983, 16.922], [9.027, 2.028, 23.471], [2.691, 3.039, 19.084], [3.779, 8.426, 23.049], [7.277, 1.703, 21.657], [5.802, 7.843, 15.769], [5.528, 5.839, 21.949], [7.535, 4.592, 18.706], [2.948, 6.663, 19.123], [4.952, 3.229, 14.874], [7.688, 8.116, 15.53], [2.028, 7.279, 23.474], [8.156, 8.307, 18.185], [5.527, 0.59, 21.947], [9.028, 7.279, 23.473], [5.418, 5.901, 19.875], [6.758, 2.968, 16.994], [3.776, 4.425, 21.466], [7.171, 6.549, 18.939], [7.278, 9.676, 21.462], [9.474, 8.694, 16.507], [3.776, 9.676, 21.464], [2.016, 0.657, 19.847], [2.026, 9.721, 23.422], [2.027, 0.59, 21.948], [0.278, 6.954, 21.658], [9.028, 0.591, 21.946], [5.528, 2.03, 23.472], [5.527, 4.471, 23.424], [9.254, 2.715, 19.228], [5.204, 3.066, 19.423], [7.278, 3.175, 23.048], [3.778, 1.703, 21.659], [7.535, 4.548, 14.796], [3.778, 6.952, 21.661], [7.276, 4.426, 21.464], [2.025, 4.47, 23.424], [3.891, 4.63, 19.213], [9.028, 5.84, 21.949], [3.827, 1.376, 19.156], [6.584, 1.108, 14.793], [5.624, 0.517, 19.821], [9.813, 4.591, 18.798], [2.229, 3.154, 16.898], [9.028, 4.469, 23.421], [2.755, 10.239, 15.722], [7.34, 9.862, 19.243], [5.529, 9.721, 23.421], [7.146, 2.697, 18.984], [4.001, 8.212, 19.747], [3.778, 3.175, 23.049], [0.168, 0.939, 18.937], [1.614, 4.818, 15.74], [2.541, 2.317, 15.067], [3.538, 7.708, 16.53], [1.256, 4.926, 18.368], [9.534, 4.578, 15.045], [3.051, 4.376, 13.705], [7.692, 9.591, 13.507], [9.057, 6.148, 19.817], [9.077, 10.463, 15.568], [6.711, 2.702, 12.825], [0.758, 0.639, 14.425], [3.884, 4.695, 17.214], [5.148, 9.696, 16.382], [9.474, 2.582, 14.909], [-0.068, 9.936, 17.775], [5.94, 4.519, 15.985], [10.219, 6.059, 13.895], [8.04, 1.573, 15.984], [8.23, 5.061, 12.061]]}, "run_times": ["melt and quench of 2 cells with the learned potential PET-MAD, 64 runs (164 atoms): 3,184 to 4,962 s each on 4 vCPUs (AMD EPYC, Intel Xeon).", "r²SCAN relaxation, 128 runs (164 atoms): 120 to 1,260 s each on 16 vCPUs (AMD EPYC, Intel Xeon).", "HSE06 single point, 4 runs (164 atoms): 461 to 1,024 s each on 16 vCPUs (AMD EPYC, Intel Xeon)."]}